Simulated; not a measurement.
{"formula": "Ba4GaSbO8", "space_group": "Cmmm", "property": "Mössbauer parameters", "of": {"nucleus": "121Sb"}, "method": {"name": "r²SCAN", "program": "dft", "known_error": "In our tests its isomer shifts missed 16 measured ones by 0.5 mm/s on average, and its quadrupole couplings missed 83 measured ones of various elements, three of them Sb's, by 10% in the median."}, "notes": ["The parameters are for atoms at rest. Velocities are for the γ ray of 37.13 keV. The coupling is eQVzz, for the ground level's tabulated quadrupole moment Q of −543 mb (Stone, IAEA, INDC(NDS)-0833, 2021).", "The isomer shift is against InSb, from the density at the nucleus by a straight line that is fitted to the measured shifts of 16 sites. In our tests that line put InSb itself at +0.47 mm/s, and not at zero. How well it ranks similar crystals hasn't been tested.", "Spin–orbit coupling is left out, which can move the gradients at and beside Sb. In our tests it moved some heavy elements' by next to nothing, and Bi's in Bi₂Se₃ by over half.", "The remaining notes are on the crystal's structure and ground state.", "The gap in r²SCAN is typically 20 to 30% too narrow, by our tests."], "values": {"sites": {"Sb": {"isomer_shift_mm_per_s": 7.7, "quadrupole_coupling_mm_per_s": 1.81, "Vzz_1e21_V_per_m2": -4.12, "asymmetry": 0.04, "Vzz_axis": "along b (towards a neighbouring O)"}}}, "structure": {"cell": {"a": 5.8, "b": 13.136, "c": 5.794}, "sites": [["Ba", "4i", 0, 0.3535, 0], ["Ba", "4j", 0, 0.1435, 0.5], ["Ga", "2a", 0, 0, 0], ["Sb", "2c", 0.5, 0, 0.5], ["O", "4i", 0, 0.1468, 0], ["O", "4j", 0, 0.347, 0.5], ["O", "8o", 0.2566, 0, 0.2563]], "relaxed_in": "r²SCAN", "starting_structure": "a calculated one, made by putting other elements into a structure from the Materials Project or the Crystallography Open Database and relaxing it with the learned potential PET-OMat"}, "ground_state": {"method": "r²SCAN", "program": "dft", "energy_above_hull_meV_per_atom": 0, "magnetic_order": "none"}, "notes_on_the_results": {"notes": ["By Löwdin's projections, Sb's valence shell holds 0.95 s and 1.81 p electrons, of which the p orbital along the axis of Vzz holds 0.62 electrons, and the two across it 0.60 each on average. These counts move charge from anions to cations, so they compare only between sites with like neighbours, and to about 0.03 electron. In our tests an imbalance of under 0.2 electron followed the gradient poorly. In a few test crystals an s electron was worth about −19 mm/s of shift, and a p electron +1."]}, "run_times": {"this_property": ["r²SCAN single point with electric field gradients (14 atoms, 200 k-points): 15 s on 4 vCPUs (AMD EPYC).", "r²SCAN single point (14 atoms, 200 k-points): 15 s on 4 vCPUs (AMD EPYC).", "Together these used 2.0 vCPU-minutes."]}}